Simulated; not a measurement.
{"formula": "Ca2GeO4", "space_group": "Fddd", "property": "relaxed structure and formation energy", "method": {"name": "r²SCAN", "program": "dft", "known_error": "On oxides and halides in our tests, it missed measured formation enthalpies by 0.07 eV per atom and volumes by 1% on average. Its competing phases and elements may have used one too. Put on one zero, their energies agreed within 0.13 meV per atom in nine of ten, but about one magnetic run in fifty ended in another state."}, "notes": ["A learned potential took the relaxation's first steps, and DFT finished it. No distortion of lower symmetry was looked for, except any that an order of spins or orbitals brings, so the crystal may be unstable against one.", "The hull is built from a list of measured and predicted phases of these elements, in the same method. Most of those were relaxed by a learned potential and then loosely by DFT, which in a few left the potential's cell as it was.", "The formation energy is relative to fcc Ca, diamond Ge and O₂ molecules.", "The gap in r²SCAN is typically 20 to 30% too narrow, by our tests."], "structure": {"origin_choice": 2, "cell": {"a": 6.308, "b": 10.105, "c": 12.242}, "sites": [["Ca", "16f", 0.125, 0.4371, 0.125], ["Ge", "8a", 0.125, 0.125, 0.125], ["O", "32h", 0.0371, 0.2629, 0.447]], "relaxed_in": "r²SCAN", "before_relaxation": {"source": "a calculated one from the Alexandria database", "space_group": "Fddd", "origin_choice": 2, "cell": {"a": 6.382, "b": 10.24, "c": 12.34}, "sites": [["Ca", "16f", 0.125, 0.4364, 0.125], ["Ge", "8a", 0.125, 0.125, 0.125], ["O", "32h", 0.0372, 0.2628, 0.447]]}}, "values": {"formation_energy_eV_per_atom": -2.777, "energy_above_hull_meV_per_atom": 26, "cohesive_energy_eV_per_atom": 5.55, "band_gap_eV": 4.32, "gap_is_direct": false, "least_direct_gap_eV": 4.39, "density_g_per_cm3": 3.69, "volume_Å3_per_atom": 13.93, "magnetic_order": "none", "dimensions_of_bonding": 3, "is_polar": false, "nearest_neighbours_Å": {"Ge–O": 1.76, "Ca–O": 2.31}, "neighbours": {"Ca": "6 O (2 at 2.31 and 4 at 2.43 Å) [distorted CaO₆ trigonal prism]", "Ge": "4 O at 1.76 Å [GeO₄ tetrahedron, angles 100 to 120°]", "O": "1 Ge at 1.76 Å and 3 Ca (1 at 2.31 and 2 at 2.43 Å)"}, "shortest_distances_of_other_pairs_Å": {"Ca–Ge": 3.15, "Ca–Ca": 3.39}, "lowest_mixture_of_other_formulas": [{"formula": "Ca5Ge3O11", "space_group": "P-1", "share_of_atoms": 0.905, "formation_energy_eV_per_atom": -2.723, "structure_is_from": "the Materials Project"}, {"formula": "CaO", "space_group": "Fm-3m", "share_of_atoms": 0.095, "formation_energy_eV_per_atom": -3.219, "structure_is_from": "the Materials Project"}], "energy_above_that_mixture_meV_per_atom": -8}, "measured": ["Measured on Ca2GeO4 (γ, olivine type, Pnma): density 3.53 g/cm³.", "Measured on Ca2GeO4 (Pnma): volume 14.46 Å³/atom (295 K, diffraction)."], "notes_on_the_results": {"notes": ["Through its 6 O, Ca shares edges with 4 Ca and 1 Ge, and corners with 4 Ca (Ca–O–Ca 129°) and 4 Ge. Through its 4 O, Ge shares edges with 2 Ca, and corners with 8 Ca.", "The crystal lies 26 meV per atom above another structure of this formula, a measured one (COD 2104154) in space group Pnma. That structure has a formation energy of −2.803 eV per atom and 14.4 Å³ per atom, and is listed with 28 atoms in its primitive cell. On its own mesh of k-points, that structure's gap is 4.3 eV in r²SCAN.", "No moments survive from a start with parallel spins.", "The band gap is indirect, from a point near k = (0, 0.52, 0) to Γ. The least direct gap lies at Γ. Here k is in the reciprocal axes of the conventional cell."]}, "run_times": {"relaxation_and_ground_state": ["The learned potential PET-MAD, first guess at the structure, which DFT may not use (14 atoms): 10 s on 4 vCPUs (Intel Xeon).", "r²SCAN single point, 2 runs (14 atoms): 11 s (180 k-points) and 12 s (48 k-points, spin-polarised) on 4 vCPUs (AMD EPYC).", "r²SCAN relaxation (14 atoms, 48 k-points, 4 steps): 9 s on 4 vCPUs (AMD EPYC).", "r²SCAN single point with band energies, 2 runs (14 atoms, 48 k-points): 9 s (bands at 12 k-points) and 15 s (bands at 58 k-points) on 4 vCPUs (AMD EPYC).", "Together these used 4.4 vCPU-minutes."]}}